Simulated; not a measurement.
{"formula": "Sr3GaN3", "space_group": "P6_3/m", "property": "vacancy", "of": {"defect": "Ga vacancy", "charge": 0}, "method": {"name": "r²SCAN supercell, relaxed in a fixed cell", "program": "dft", "known_error": "In 25 pure metals the vacancy's energy was 0.3 eV from the measured one on average and up to 1.1 eV off, and five vacancies other than O's in compounds with a gap were 0.2 to 1.1 eV too low; no alloy or metallic compound was checked, and of magnetic compounds only two oxides, whose O vacancies were 0.3 and 0.9 eV too high."}, "notes": ["It is in a supercell of 84 atoms that repeats every 10.8 Å.", "In the compound the chemical potential of Ga is at most its element's, and wherever it is lower, the vacancy costs less by as much.", "Only the neutral defect was calculated, though in a crystal with a gap a charged one may cost less."], "structure": {"cell": {"a": 7.57, "c": 5.408}, "sites": [["Sr", "6h", 0.358, 0.0719, 0.25], ["Ga", "2c", "1/3", "2/3", 0.25], ["N", "6h", 0.0956, 0.693, 0.25]], "relaxed_in": "r²SCAN", "starting_structure": "a measured one from the Crystallography Open Database"}, "values": {"formation_energy_with_its_atom_put_in_its_element_eV": 3.61, "the_same_with_no_atom_moved_eV": 5.99, "element_as": "α-Ga (space group Cmce)", "change_of_net_moment_muB": 2.9}, "ground_state": {"method": "r²SCAN", "program": "dft", "energy_above_hull_meV_per_atom": 0, "magnetic_order": "none"}, "notes_on_the_results": {"notes": ["Relaxing moves the nearest atoms: 3 N by between 1.13 Å inwards and 0.54 Å outwards. That counts only the distance from the site, and the whole move is up to 2.25 Å. The distances that shorten by 0.4 Å or more, to under 3.6 Å, are 1 N–N from 3.30 to 1.26 Å, 2 Sr–Sr from 3.93 to 3.52 Å, 1 N–Sr from 4.89 to 2.88 Å and 2 N–Sr from 4.41 to 3.08 Å. One further Sr atom moves by 0.9 Å.", "The crystal's gap in r²SCAN is 0.89 eV, and the vacancy leaves 4.0 electrons in it, about 0.6 eV above the valence band (from 0.4 to 1.7 eV in this cell). Further filled levels lie up to about 0.1 eV above the valence band. Electrons or holes crowd the band of so small a cell, and an estimate of that, 0.11 eV, has been taken off the energy. Even so, the vacancy's energy can lie 0.5 eV from a lone one's.", "A learned potential (PET-OMat) gave DFT its first guess. It also pushed the atoms around this vacancy to look for other minima, and the lowest that it reached in that way led DFT to a higher form. A further starting structure for DFT had a new bond between two of the vacancy's anions. That gave the lowest form. Also relaxed: the same site from a pushed guess, 0.03 eV higher (its largest move is N's 2.27 Å, its shortest new contact is N–N at 1.27 Å and its highest filled level lies about 0.9 eV above the valence band); the same site from the undistorted crystal, 1.50 eV higher (its largest move is N's 0.34 Å).", "The remaining notes are on the crystal's structure and ground state.", "At its size, the gap in r²SCAN is typically 20 to 40% too narrow, by our tests, and can be under half the real one."]}, "run_times": {"this_property": ["The learned potential PET-OMat, relaxations of a supercell with a vacancy (83 atoms, 1 defect position): 47 s on 16 vCPUs (AMD EPYC).", "r²SCAN relaxation in a fixed cell, 8 runs (12 k-points): from 51 s (83 atoms, 5 steps) to 3.7 min (83 atoms, spin-polarised, 8 steps) on 16 vCPUs (AMD EPYC), summing to 19 min.", "r²SCAN single point, 12 runs (83 atoms, spin-polarised): from 70 s (12 k-points) to 7.4 min (36 k-points) on 16 vCPUs (AMD EPYC), summing to 32 min.", "r²SCAN single point, 2 runs (14 atoms): 10 s (72 k-points) and 14 s (216 k-points) on 4 vCPUs (AMD EPYC).", "Together these used 14 vCPU-hours.", "Its runs, timed or not, include those on the perfect crystal, but not any shared ones behind its element's energy."]}}